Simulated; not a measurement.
{"formula": "Hg", "space_group": "R-3m", "property": "electric field gradients and quadrupole couplings", "method": {"name": "r²SCAN", "program": "dft", "known_error": "These runs use's own PAW data, which differ from the ground state's."}, "notes": ["The gradients are for atoms at rest. Vzz is the tensor's principal value of largest size. A coupling is the size of eQVzz/h, for the isotope's tabulated quadrupole moment Q (Stone, IAEA, INDC(NDS)-0833, 2021).", "Spin–orbit coupling is left out, which can move the gradients at and beside Hg. In our tests it moved some heavy elements' by next to nothing, and Bi's in Bi₂Se₃ by over half.", "We haven't compared a gradient at Hg with measurement, so the known error doesn't cover it.", "The remaining notes are on the crystal's structure and ground state.", "A real form can lie above another if it is made at high pressure or temperature. DFT can also misrank two forms, as r²SCAN puts rutile above anatase, and hcp Co above bcc."], "caution": "The crystal's structure or ground state is in some doubt; see the notes after the results.", "values": {"sites": {"Hg": {"Vzz_1e21_V_per_m2": -6.74, "asymmetry": 0.0, "Vzz_axis": "along c", "isotope": "201Hg", "quadrupole_coupling_size_MHz": 63.1, "highest_NQR_line_MHz": 31.6}}}, "structure": {"cell": {"a": 3.953, "c": 5.983}, "sites": [["Hg", "3a", 0, 0, 0]], "relaxed_in": "r²SCAN", "starting_structure": "a measured one from the Crystallography Open Database"}, "ground_state": {"method": "r²SCAN", "program": "dft", "energy_above_hull_meV_per_atom": 6, "magnetic_order": "none"}, "notes_on_the_results": {"notes": ["The remaining notes are on the crystal's structure and ground state.", "The crystal's relaxation moved far from the starting structure.", "Its volume ends 16% larger and its cell's a ends 14% longer than in the measured structure from which it began, which is beyond the usual error.", "The crystal lies 6 meV per atom above another structure of this formula, one from the Materials Project in space group I4/mmm."]}, "run_times": {"this_property": ["r²SCAN single point with electric field gradients (1 atom, 38,416 k-points): 29 s on 4 vCPUs (Intel Xeon).", "r²SCAN single point with electric field gradients on a coarser k-mesh as a check (1 atom, 17,150 k-points): 14 s on 4 vCPUs (Intel Xeon).", "Together these used 2.9 vCPU-minutes."]}}